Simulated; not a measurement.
{"formula": "Co3Ni2Pt4", "space_group": "C2/m", "property": "magnetocrystalline anisotropy and orbital moments", "method": {"name": "r²SCAN with spin–orbit coupling, in the projected form, by second variation, summed by tetrahedra, without the spins' canting", "program": "dft", "known_error": "On 20 ferromagnetic metals in our tests, given their measured structures and orders, it had the measured easy direction for 16 and the anisotropy constant within a factor of two for 10, but another order can reverse its sign. r²SCAN has no unique form for spins that can tilt. On 60 random magnets with small cells, in the DFT code but with smearing, older PAW data and coarser k-meshes, the spin–orbit part in its multicollinear form, which we trust less, differed from the projected form's by a median of 21%, and had the other sign for 6."}, "notes": ["The anisotropy field is 2K/M, the magnetic hardness is √(K/μ₀M²), and the bound on the energy product is for a coercivity as large as that field.", "With so heavy an element, second variation can be a third off a self-consistent result.", "The anisotropy is for 0 K, and includes the dipolar energy. We haven't tested the orbital moments against measurements.", "An element's sites are numbered as they come in the structure.", "The remaining notes are on the crystal's structure and ground state.", "r²SCAN puts the magnetic metals Cr, Fe and Co too low in energy beside many of their compounds, so one that has been made can seem unstable, most of all where that element is among its competing phases.", "r²SCAN can give a metal moments that are too large, or that the real one lacks, and can choose the wrong order."], "values": {"anisotropy_constant_MJ_per_m3": 2.08, "anisotropy_energy_meV_per_magnetic_atom": 0.3, "easy_axis": "[1 0 0.38]", "hard_axis": "[−0.10 0 1]", "direction_is_clear_of_the_k_point_error": true, "anisotropy_field_T": 5.6, "magnetic_hardness_parameter": 1.74, "bound_on_the_energy_product_kJ_per_m3": 171, "spin_magnetisation_T": 0.93, "orbital_moments_μB": {"spins along [1 0 0.38]": {"Co1": 0.09, "Co2": 0.07, "Ni": 0.025, "Pt1": 0.087, "Pt2": 0.098}, "spins along b": {"Co1": 0.069, "Co2": 0.08, "Ni": 0.024, "Pt1": 0.099, "Pt2": 0.104}}}, "structure": {"cell": {"a": 8.142, "b": 3.797, "c": 7.867, "beta": 105.76}, "sites": [["Co", "2a", 0, 0, 0], ["Co", "4i", 0.3322, 0, 0.4491], ["Ni", "4i", 0.3285, 0, 0.7709], ["Pt", "4i", 0.0079, 0, 0.3338], ["Pt", "4i", 0.3327, 0, 0.112]], "relaxed_in": "r²SCAN", "starting_structure": "a calculated one from the Alexandria database"}, "ground_state": {"method": "r²SCAN", "program": "dft", "energy_above_hull_meV_per_atom": 19, "magnetic_order": "ferromagnetic"}, "notes_on_the_results": {"notes": ["Spin–orbit coupling is added to the collinear state by second variation. In r²SCAN the spin moments within atomic spheres are Co1 2.16, Co2 2.16, Ni 0.93, Pt1 0.39, Pt2 0.39 μB. The magnetic atoms are taken to be those of Co1, Co2 and Ni.", "The easiest direction is [1 0 0.38]. Spins along b cost 0.304 meV per magnetic atom more, and along [−0.10 0 1], the hardest, 0.752. The barrier between the first two is K = 2.08 MJ/m³, to within about 0.13 from the k-points and how they are summed.", "In meV per magnetic atom, the energy along b less that along [1 0 0.38] is made of +0.342 from spin–orbit coupling in second variation with smearing, −0.038 from removing the smearing and −0.001 from the dipolar fields between the atoms (without a sample's shape). Half the change in each element's spin–orbit energy is Co −0.151, Ni −0.143, Pt +0.547. That splits what two elements cause together equally between them, and would add up to the first part if second order were exact.", "Orbital moments are means over a site's atoms, projected on orthogonalised (Löwdin) atomic orbitals, in second variation, and positive where parallel to the atom's spin.", "The dipolar part is summed over the spin density of the run without spin–orbit coupling. It leaves out each atom's field on itself, taking an atom to be all the points that lie nearest to it.", "In its projected form, r²SCAN sees the spin density only along the direction that is being tested, so a tilt of the spins away from that direction has no exchange field. Symmetry lets the spins cant when they lie along some of these directions. The projected form leaves out the energy of that canting, which can exceed the whole anisotropy, and reverse its sign.", "The finest k-mesh has 10,935 points. The directions' energies are summed on it by tetrahedra, which have no smearing but converge more slowly with the k-mesh. The density, the spin and orbital moments and the elements' shares have a Gaussian smearing of 0.1 eV. The PAW data and the cutoff, of 627 eV, are the defaults of the DFT code."]}, "run_times": {"this_property": ["r²SCAN single point (9 atoms, 405 k-points, spin-polarised): 46 s on 8 vCPUs (Intel Xeon).", "NumPy and SciPy, dipolar sum over the spin density: 6 s on 8 vCPUs (Intel Xeon).", "r²SCAN single point with force-theorem magnetic anisotropy, continued from the converged state, 2 runs (9 atoms, 405 k-points, spin-polarised): 8.9 min (3,240-point k-mesh for the non-self-consistent bands) and 19 min (10,935-point k-mesh for the non-self-consistent bands) on 8 vCPUs (Intel Xeon).", "Together these used 3.8 vCPU-hours."]}}